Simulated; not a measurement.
{"title": "A matched pair for the selective deposition of Mo: MoCl₅, with BuPO₃H₂ as the inhibitor, on oxidised Mo and on SiO₂", "precursor": "MoCl₅ [molybdenum pentachloride]", "inhibitor": "BuPO₃H₂ [butylphosphonic acid]", "co-reactant": "H₂ [hydrogen]", "series": ["Selective deposition: MoCl₅ [molybdenum pentachloride], after BuPO₃H₂ [butylphosphonic acid], on two surfaces. The first is each member in turn, and the second is amorphous SiO₂ with 4.1 OH per nm²", "Selective deposition: MoCl₅ [molybdenum pentachloride], after each inhibitor, on two surfaces. The first is amorphous MoO₃ with 4.1 OH per nm² (a model of molybdenum's native oxide), and the second is amorphous SiO₂ with 4.1 OH per nm²"], "method": "Plane-wave PAW DFT, on periodic slabs. Learned potentials quenched any glass and proposed the poses and paths, and r²SCAN+rVV10 refined the lowest, so it gives the structures, bond lengths and charges. The other functionals' energies are single points on those structures, with hybrids only where the slab has a gap. A lower pose or path may exist, and only a few sorts of first reaction were searched. On a layer those were up to three sorts at what is left of the surface, and one attack on the inhibitor.", "known_errors": "Such calculations failed our test of whether they predict a measured selectivity. A kinetic rule, which we fixed beforehand, turned their energies into a call of growth on one surface, on the other, or with no selectivity. It was right for 22 of 50 published cases (44%), where always saying “no selectivity” is right for 25. Of the 25 selective cases it got 6 and had 3 backwards, and it called 9 of the other 25 selective. Where all the functionals agreed it was right for 19 of 38. On 24 further cases it got 11, as does that same guess. This tests the slabs, the energies and that rule together, and says nothing of any one energy's accuracy. The simpler comparisons of rates that are given here weren't tested themselves, and neither they nor the methods' agreement should be read as a forecast of whether or where a film grows. Each surface is one small, ideal patch, which is taken to stay as it is. A rate is that of the most reactive site that was found, however scarce, so a face with few such sites can seem as reactive as one with many. Steps, grain boundaries, dirt, later reactions, the precursor's decomposition in the gas and the growth of nuclei are left out, so a ratio of first steps' rates isn't a film's selectivity. This method's transition states missed our check against measurements: r²SCAN+rVV10 put 18 of 19, mostly of small molecules on silicon and metals, lower against the gas than experiments do, and was off by 0.38 eV on average (76% of their mean size, or 3.7 decades in a rate at 250 °C), and rev-vdW-DF2 by 0.30 eV (59%). A second check judged r²SCAN+rVV10's mean errors by pass marks that we fixed beforehand. Its measurements are mostly of small molecules, and its desorptions mostly of weakly bound ones, near 200 K. The 55 free-energy barriers to desorption from metals were 22% off, mostly too high, which passes, but is no better than guessing one value for all (rev-vdW-DF2 was 30% off, mostly too low, and misses). Without Au and Ag r²SCAN+rVV10's error is 32%, which would miss. The 31 on bare oxides and graphite were 18% off, which passes (rev-vdW-DF2 was 29% off, and misses). The 20 prefactors of desorption were 1.5 decades off, mostly too high, which only just passes, but is no better than guessing one value for all. The 16 free-energy barriers to a first reaction on metals were 26% off, mostly too low, which misses (rev-vdW-DF2 was 26% off, mostly too low, and misses). The 14 free-energy barriers to a layer's decomposition on metals were 51% off, mostly too high, which misses, and is no better than guessing one value for all (rev-vdW-DF2 was 50% off, and misses). The worst was four times too high, in a perfect layer that left its fragments no free site, and 3 more layers gave no value. The 10 chances that a precursor reacts at a collision were 4.2 decades off, too high in 8, which misses, and is no better than guessing one value for all (rev-vdW-DF2 was 4.0 decades off, too high in 8, and misses). About half of those references are our estimates from the dose that saturates a face, whereas the calculation is for its best site. The 12 chances that H₂ or CH₄ reacts at a collision with a metal were 1.6 decades off, too high in 12, which passes (rev-vdW-DF2 was 1.0 decades off, too high in 10, and passes). The 43 full layers' densities were 27% off, which misses. On metals the outcome was right for 42 of 43 molecules that react on heating, and 18 of 27 that leave whole, which misses. Another 5 of its slowest cases hadn't ended. No rate was checked for a precursor of Mo, Ru or Hf, on a native oxide, or for any precursor on a layer. The SiO₂ slab isn't in its lowest form. The values here count from the slab as it was prepared, unless they say otherwise.", "definitions": "Energies are electronic ones, in eV, with no zero-point term. A binding energy, a top and a reaction energy count from the surface and the molecule apart, and are negative where they lie lower. A reaction's top is its highest saddle, or what stands in for one, and its products may lie higher still. Its barrier is that top above the whole molecule's bound state, as it's given. No barrier was searched between that state and the gas or a path's start, so the desorption barrier is taken as the binding's size. A reaction's values are those of the site where its path was followed, and its product may lie lower at another. A table of the fastest reaction's rates takes each method's own fastest at each temperature. But on a layer each reaction's way in from the gas was followed too, and gives the top where it's the harder step. A layer's loss counts from the intact layer, with any co-reactant apart. It's that of one of the better-held molecules, so a weaker one may go sooner, and the last ones later. A method that has no value for it is given r²SCAN+rVV10's in the fates. Those and the uptakes are a freshly dosed layer's, before any co-reactant. A star marks what is bound to the surface, and ·H a molecule or ligand that has taken up a hydrogen.", "rates": {"about": "Rates are by transition-state theory, from each named method's energies on r²SCAN+rVV10's structures, with a value for each temperature. The spread is the range of the methods' logarithms. rev-vdW-DF2 and optB88-vdW are close kin, so their agreement shows little. Gases are ideal, with their translation, rigid rotation, symmetry number and spin. Calculated vibrations are r²SCAN+rVV10's harmonic ones, of the whole molecule and of the surface's light atoms that it engages. A small imaginary one counts as real, and any under 50 cm⁻¹ is raised to that. Vibrations from the clean face are r²SCAN+rVV10's harmonic ones for the same sort of state without the inhibitor, so they leave out any entropy that crowding takes. Estimated vibrations come from a rule of ours, which turns a gas's rigid motions into soft vibrations and is fitted to calculated ones, so their prefactors are only typical ones. On 919 calculated states, most of them outside that fit, it misses the free energy's thermal part by 12% on average (about 13-fold in a rate at 280 °C), and by far more with bulky ligands, so it's shifted to match a like calculated state where there is one. Every site is taken to cover 0.2 nm², to match the calculated one, to ignore its neighbours and to trap each molecule that strikes it while it's empty. Desorption follows from that by detailed balance. “At once” marks a constant over kT/h, about 10¹³ s⁻¹, where this theory fails and no spread is given. A reaction's rate is how fast an unreacted site is converted for good, if that were its only reaction. A product can fall back until its by-product leaves, or until a further step uses it up, which is assumed to take a second. Only the time that a site spends unreacted is counted, so a rate can exceed that step's. A layer's group that leaves as a molecule counts as lost only once it's in the gas. The rate includes the wait for a molecule, so it can't exceed the collisions, and methods that all reach that limit may still differ on the barrier. Tunnelling, other conformers and a weakly bound molecule's free gliding are left out, so the spread isn't the whole error. These are single steps on an ideal face, and not rates of growth.", "celsius": [250, 400, 550], "pressures_Pa": {"precursor": 10, "inhibitor": 100, "co-reactant": 100}}, "surfaces": {"oxidised Mo": {"is": "amorphous MoO₃ with 4.1 OH per nm² (a model of molybdenum's native oxide)", "note": "This is one patch of 1.5 nm² of one glass, whose sites differ from each other and from other patches'. It has a hollow about 5 Å deep. All of its Mo is Mo(VI), where a real native oxide has lower oxides and the metal beneath it, which can take or give electrons.", "slab's_band_edges_from_the_vacuum_eV": {"r²SCAN+rVV10": {"highest_filled": -8.36, "lowest_empty": -6.07}, "HSE06-D3(BJ)": {"highest_filled": -9.15, "lowest_empty": -5.84}}}, "SiO₂": {"is": "amorphous SiO₂ with 4.1 OH per nm²", "note": "This is one patch of 1.5 nm² of one glass, whose sites differ from each other and from other patches'. It has strained small rings, and hollows about 5 Å deep.", "slab's_band_edges_from_the_vacuum_eV": {"r²SCAN+rVV10": {"highest_filled": -8.15, "lowest_empty": -1.93}, "HSE06-D3(BJ)": {"highest_filled": -9.09, "lowest_empty": -1.75}}}}, "precursor_on_the_clean_surfaces": {"oxidised Mo": {"cell": "1.46 nm², 105 atoms before the gas, 1×1 k-points and 540 eV", "doubts": ["Some of these results are doubtful; see the notes after them."], "whole_molecule": {"held_by": "1 bond between its Mo and the face's O and 2 hydrogen bonds between its Cl and the face's H", "shortest_distances_Å": {"its Mo to the face's O": 2.08, "its Cl to the face's H": 2.13}, "its_most_stretched_bond": "Mo–Cl, by 7%", "bader_charge_of_the_bound_molecule_e": 0.04, "binding_energy_eV": {"r²SCAN+rVV10": -1.14, "rev-vdW-DF2": -1.0, "optB88-vdW": -1.2, "HSE06-D3(BJ)": -0.95, "spread": "0.25 eV (22%)"}, "vibrations": "calculated", "desorption": {"log10_prefactor_per_second_at_400_C": 17.2, "log10_rate_constant_per_second": {"r²SCAN+rVV10": [7.4, 9.6, 11.0], "rev-vdW-DF2": [8.7, 10.7, 11.8], "optB88-vdW": [6.8, 9.2, 10.6], "HSE06-D3(BJ)": [9.3, 11.1, 12.2], "spread": [2.5, 1.9]}}}, "fastest_reaction_by_r²SCAN+rVV10_at_400_C": {"equation": "O–H* + MoCl₅ → O–MoCl₄* + HCl, with that O pulled off the face", "doubts": ["Some of these results are doubtful; see the notes after them."], "sort": "exchange of its Cl with the face's O–H", "lengths_at_its_top_Å": {"O–H, parting": 2.06, "H–Cl, forming": 1.31, "Mo–O, forming": 1.81}, "reaction_energy_with_the_by_product_in_the_gas_eV": {"r²SCAN+rVV10": -0.78, "rev-vdW-DF2": -0.79, "optB88-vdW": -0.9}, "vibrations": "calculated and estimated", "log10_prefactor_per_second_at_400_C": 13.0, "notes_on_the_results": {"doubts": ["A constrained structure stands in for its transition state, so its rate is rough."]}}, "other_reactions": [{"equation": "MoCl₅ → MoCl₄* + Cl*", "doubts": ["Some of these results are doubtful; see the notes after them."], "r²SCAN+rVV10": {"reaction_energy_eV": -1.24}, "notes_on_the_results": {"doubts": ["Its top is a constrained structure, and no saddle.", "At 400 °C its product mostly falls back.", "Its reaction energy is that of a lower form of the product, to which no way was calculated."]}}], "notes_on_the_results": {"doubts": ["D3's coefficients for Mo switch near these structures, by a step of about 0.18 eV for each such atom, so HSE06-D3(BJ)'s values are less sure."]}}, "SiO₂": {"cell": "1.45 nm², 101 atoms before the gas, 1×1 k-points and 540 eV", "whole_molecule": {"held_by": "1 bond between its Mo and the face's O and 1 hydrogen bond between its Cl and the face's H", "shortest_distances_Å": {"its Mo to the face's O": 2.28, "its Cl to the face's H": 2.11}, "bader_charge_of_the_bound_molecule_e": -0.04, "binding_energy_eV": {"r²SCAN+rVV10": -1.08, "rev-vdW-DF2": -0.9, "optB88-vdW": -1.18, "HSE06-D3(BJ)": -1.15, "spread": "0.28 eV (26%)"}, "vibrations": "calculated", "desorption": {"log10_prefactor_per_second_at_400_C": 17.6, "log10_rate_constant_per_second": {"r²SCAN+rVV10": [8.3, 10.4, 11.7], "rev-vdW-DF2": [10.0, 11.7, 12.8], "optB88-vdW": [7.4, 9.7, 11.1], "HSE06-D3(BJ)": [7.6, 9.9, 11.3], "spread": [2.6, 2.0]}}}, "fastest_reaction_by_r²SCAN+rVV10_at_400_C": {"equation": "O–H* + MoCl₅ → O–MoCl₄* + HCl", "doubts": ["Some of these results are doubtful; see the notes after them."], "sort": "exchange of its Cl with the face's O–H", "lengths_at_its_top_Å": {"O–H, parting": 1.83, "H–Cl, forming": 1.31, "Mo–O, forming": 1.96}, "reaction_energy_with_the_by_product_in_the_gas_eV": {"r²SCAN+rVV10": -0.2, "rev-vdW-DF2": -0.15, "optB88-vdW": -0.4, "HSE06-D3(BJ)": -0.35, "spread": "0.25 eV (125%)"}, "the_same_with_the_product_settled_to_a_lower_form_which_the_rates_do_not_use_eV": {"r²SCAN+rVV10": -0.67, "rev-vdW-DF2": -0.5, "optB88-vdW": -0.65, "HSE06-D3(BJ)": -0.72, "spread": "0.22 eV (33%)"}, "desorption_barrier_of_the_by_product_eV": {"r²SCAN+rVV10": 0.34, "rev-vdW-DF2": 0.31, "optB88-vdW": 0.4, "HSE06-D3(BJ)": 0.37, "spread": "0.09 eV (26%)"}, "vibrations": "calculated", "log10_prefactor_per_second_at_400_C": 13.3, "notes_on_the_results": {"doubts": ["Another proposed path, which might be lower, came to nothing in DFT."]}}, "other_reactions": [{"equation": "MoCl₅ → MoCl₄* + Cl*", "no_result": "DFT followed it, but its top, its product or its rate was unsound, so its values are left out. As calculated it wasn't clearly faster than those that are given, though it might be."}]}}, "inhibitor_on_the_clean_surfaces": {"oxidised Mo": {"cell": "1.46 nm², 105 atoms before the gas, 1×1 k-points and 540 eV", "doubts": ["Some of these results are doubtful; see the notes after them."], "whole_molecule": {"held_by": "2 hydrogen bonds between its O and the face's H and 2 hydrogen bonds between its H and the face's O", "shortest_distances_Å": {"its O to the face's H": 1.52, "its H to the face's O": 1.87}, "bader_charge_of_the_bound_molecule_e": 0.09, "binding_energy_eV": {"r²SCAN+rVV10": -1.81, "rev-vdW-DF2": -1.67, "optB88-vdW": -1.88, "ωB97M-V": -1.63}, "vibrations": "calculated", "desorption": {"log10_prefactor_per_second_at_400_C": 20.0, "log10_rate_constant_per_second": {"r²SCAN+rVV10": [3.4, 7.1, 9.4], "rev-vdW-DF2": [4.8, 8.2, 10.3], "optB88-vdW": [6.6, 9.0], "HSE06-D3(BJ)": [4.4, 7.9, 10.1], "ωB97M-V": [5.2, 8.5, 10.6]}}}, "fastest_reaction_by_r²SCAN+rVV10_at_400_C": {"equation": "OH* + BuPO₃H₂ → O₂P(OH)Bu* + H₂O", "doubts": ["Some of these results are doubtful; see the notes after them."], "sort": "condensation of its O–H with the face's O–H group", "reaction_energy_with_the_by_product_in_the_gas_eV": {"r²SCAN+rVV10": -0.24, "rev-vdW-DF2": -0.18, "optB88-vdW": -0.41, "HSE06-D3(BJ)": -0.38, "ωB97M-V": -0.3, "spread": "0.23 eV (96%)"}, "the_same_with_the_product_settled_to_a_lower_form_which_the_rates_do_not_use_eV": {"r²SCAN+rVV10": -0.47, "rev-vdW-DF2": -0.37, "optB88-vdW": -0.59, "HSE06-D3(BJ)": -0.57, "ωB97M-V": -0.56, "spread": "0.22 eV (47%)"}, "desorption_barrier_of_the_by_product_eV": {"r²SCAN+rVV10": 1.22, "rev-vdW-DF2": 1.07, "optB88-vdW": 1.11, "HSE06-D3(BJ)": 1.03, "ωB97M-V": 1.14, "spread": "0.19 eV (16%)"}, "vibrations": "calculated", "notes_on_the_results": {"doubts": ["No barrier was found on the path to its product.", "Its path starts from a shallow minimum 0.39 eV above the bound molecule in r²SCAN+rVV10, so a molecule that has settled needs at least that much.", "Its rate has the by-product leave before the product takes its settled form, which has more bonds to the face. If the two go together, the reaction may last more readily than its rate says, by up to 2.0 decades in r²SCAN+rVV10 at 250 °C."]}}, "other_reactions": [{"equation": "BuPO₃H₂ → O₂P(OH)Bu* + H*, by O–H scission", "doubts": ["Some of these results are doubtful; see the notes after them."], "r²SCAN+rVV10": {"reaction_energy_eV": -1.46}, "notes_on_the_results": {"doubts": ["No barrier was found.", "At 400 °C its product mostly falls back.", "Its path starts from a shallow minimum 0.38 eV above the bound molecule in r²SCAN+rVV10, so a molecule that has settled needs at least that much."]}}], "notes_on_the_results": {"doubts": ["D3's coefficients for Mo switch near these structures, by a step of about 0.17 eV for each such atom, so HSE06-D3(BJ)'s values are less sure."]}}, "SiO₂": {"cell": "1.45 nm², 101 atoms before the gas, 1×1 k-points and 540 eV", "whole_molecule": {"held_by": "2 hydrogen bonds between its O and the face's H and 2 hydrogen bonds between its H and the face's O", "shortest_distances_Å": {"its O to the face's H": 1.61, "its H to the face's O": 1.77}, "bader_charge_of_the_bound_molecule_e": 0.02, "binding_energy_eV": {"r²SCAN+rVV10": -1.62, "rev-vdW-DF2": -1.52, "optB88-vdW": -1.73, "ωB97M-V": -1.57}, "vibrations": "calculated", "desorption": {"log10_prefactor_per_second_at_400_C": 20.5, "log10_rate_constant_per_second": {"r²SCAN+rVV10": [5.8, 9.1, 11.2], "rev-vdW-DF2": [6.8, 9.9, 11.8], "optB88-vdW": [4.8, 8.3, 10.5], "HSE06-D3(BJ)": [5.0, 8.5, 10.7], "ωB97M-V": [6.3, 9.5, 11.5], "spread": [2.0, 1.3]}}}, "fastest_reaction_by_r²SCAN+rVV10_at_400_C": {"equation": "OH* + BuPO₃H₂ → O₂P(OH)Bu* + H₂O", "sort": "condensation of its O–H with the face's O–H group", "lengths_at_its_top_Å": {"O–H, parting": 1.57, "Si–O, parting": 2.0, "H–O, forming": 1.0, "Si–O, forming": 1.71}, "reaction_energy_with_the_by_product_in_the_gas_eV": {"r²SCAN+rVV10": -0.85, "rev-vdW-DF2": -0.8, "optB88-vdW": -0.96, "HSE06-D3(BJ)": -0.97, "ωB97M-V": -0.88, "spread": "0.17 eV (20%)"}, "the_same_with_the_product_settled_to_a_lower_form_which_the_rates_do_not_use_eV": {"r²SCAN+rVV10": -1.06, "rev-vdW-DF2": -1.01, "optB88-vdW": -1.19, "HSE06-D3(BJ)": -1.18, "ωB97M-V": -1.04, "spread": "0.18 eV (17%)"}, "desorption_barrier_of_the_by_product_eV": {"r²SCAN+rVV10": 0.46, "rev-vdW-DF2": 0.36, "optB88-vdW": 0.41, "HSE06-D3(BJ)": 0.38, "ωB97M-V": 0.41, "spread": "0.10 eV (22%)"}, "vibrations": "calculated", "log10_prefactor_per_second_at_400_C": 12.1}, "other_reactions": [{"equation": "BuPO₃H₂ → O₂P(OH)Bu* + H*, by O–H scission, opening one of the face's Si–O bonds", "doubts": ["Some of these results are doubtful; see the notes after them."], "r²SCAN+rVV10": {"reaction_energy_eV": -1.45}, "notes_on_the_results": {"doubts": ["At 400 °C its product mostly falls back.", "Its top has no imaginary vibration among the atoms that were moved, so it's very flat, or needs more of the face to move.", "Its reaction energy is that of a lower form of the product, to which no way was calculated."]}}]}}, "inhibitor_layers": {"oxidised Mo": {"form": "a layer of PC₄H₁₀O₃ from BuPO₃H₂, held by O–Mo bonds, in place of some of the face's OH (BuPO₃H₂ + OH* → PC₄H₁₀O₃* + H₂O)", "doubts": ["Some of these results are doubtful; see the notes after them."], "molecules_in_the_cell": 5, "molecules_per_nm2": 3.4, "height_Å": 4.7, "bonds_to_the_face": {"O–Mo": {"mean_Å": 2.04}, "P–Mo": {"for_each_molecule": 0.2, "mean_Å": 2.72}}, "hydrogen_bonds": {"its O–H to the face's O": {"for_each_molecule": 0.8, "mean_Å": 1.68}}, "share_of_the_face_hidden_from_above": 0.94, "widest_opening_with_one_missing_Å": 2.6, "energy_of_adding_the_first_eV": {"r²SCAN+rVV10": -0.98, "rev-vdW-DF2": -0.87, "optB88-vdW": -1.01, "HSE06-D3(BJ)": -1.05, "ωB97M-V": -0.83, "spread": "0.22 eV (22%)"}, "loss_by_heat": {"equation": "BuPO₃H₂* → BuPO₃H₂", "doubts": ["Its energy is taken to rise all the way to its products, with no transition state.", "Some of these results are doubtful; see the notes after them."], "reaction_energy_with_the_by_product_in_the_gas_eV": {"r²SCAN+rVV10": 2.48, "rev-vdW-DF2": 2.17, "optB88-vdW": 2.41, "HSE06-D3(BJ)": 2.1, "ωB97M-V": 2.35, "spread": "0.38 eV (15%)"}, "vibrations": "calculated", "notes_on_the_results": {"doubts": ["No sound path was joined for this desorption, so a barrier above its products isn't ruled out.", "D3's coefficients for Mo switch near these structures, by a step of about 0.18 eV for each such atom, so HSE06-D3(BJ)'s values are less sure.", "The layer is crowded, in that its weakest molecule gains 0.4 eV less than a lone one in r²SCAN+rVV10. Any one molecule's loss can relieve that, so a fast loss may only thin the layer."]}}, "loss_by_H₂": {"equation": "C₄H₁₀O₃P* + H₂ → BuPO₃H₂ + H*", "doubts": ["An estimate of a top's vibrations is raised by 0.15 eV at 500 K, which is the median excess of the calculated ones in like losses.", "Some of these results are doubtful; see the notes after them."], "vibrations": "calculated and estimated", "notes_on_the_results": {"doubts": ["A constrained structure stands in for its transition state, so its rate is rough.", "D3's coefficients for Mo switch near these structures, by a step of about 0.18 eV for each such atom, so HSE06-D3(BJ)'s values are less sure.", "The layer is crowded, in that its weakest molecule gains 0.4 eV less than a lone one in r²SCAN+rVV10. Any one molecule's loss can relieve that, so a fast loss may only thin the layer."]}}, "notes_on_the_results": {"doubts": ["A proton moved as the first molecule relaxed, so that its energy is that of PC₄H₁₁O₃, and not quite its equation's.", "Its first molecule's energy is -0.97 eV in r²SCAN+rVV10, where the separate calculation of its reactions on the clean face gave -0.24, at another site or in another pose or cell.", "D3's coefficients for Mo switch near these structures, by a step of about 0.18 eV for each such atom, so HSE06-D3(BJ)'s values are less sure."]}}, "SiO₂": {"form": "a layer of PC₄H₁₀O₃ from BuPO₃H₂, held by O–Si bonds, in place of some of the face's OH (BuPO₃H₂ + OH* → PC₄H₁₀O₃* + H₂O)", "molecules_in_the_cell": 5, "molecules_per_nm2": 3.4, "height_Å": 6.0, "bonds_to_the_face": {"O–Si": {"for_each_molecule": 1.0, "mean_Å": 1.62}}, "hydrogen_bonds": {"the face's O–H to its O": {"for_each_molecule": 0.2, "mean_Å": 1.59}, "its O–H to the face's O": {"for_each_molecule": 0.2, "mean_Å": 1.89}}, "share_of_the_face_hidden_from_above": 0.88, "widest_opening_from_above_Å": 2.2, "widest_opening_with_one_missing_Å": 2.9, "face's_protons_left_in_the_cell": {"O–H": 1}, "energy_of_adding_the_first_eV": {"r²SCAN+rVV10": -1.03, "rev-vdW-DF2": -1.0, "optB88-vdW": -1.17, "HSE06-D3(BJ)": -1.16, "ωB97M-V": -1.01, "spread": "0.17 eV (17%)"}, "loss_by_heat": {"equation": "C₄H₁₀O₃P* + H* → BuPO₃H₂", "doubts": ["Some of these results are doubtful; see the notes after them."], "note": "In r²SCAN+rVV10 its top is crossed far faster than this, and the rate is set by the escape of what leaves.", "reaction_energy_with_the_by_product_in_the_gas_eV": {"r²SCAN+rVV10": 3.76, "rev-vdW-DF2": 3.46, "optB88-vdW": 3.73, "HSE06-D3(BJ)": 3.72, "ωB97M-V": 3.72, "spread": "0.30 eV (8%)"}, "vibrations": "calculated", "notes_on_the_results": {"doubts": ["The layer is crowded, in that its weakest molecule gains 0.4 eV less than a lone one in r²SCAN+rVV10. Any one molecule's loss can relieve that, so a fast loss may only thin the layer.", "At the end of the path of C₄H₁₀O₃P* + H* → BuPO₃H₂, what should leave has given a proton away, and is still bonded to the face's Si. So that state isn't the equation's products, and no energy is given for those on the surface."]}}, "loss_by_H₂": {"equation": "C₄H₁₀O₃P* + H₂ → BuPO₃H₂ + H*", "doubts": ["Some of these results are doubtful; see the notes after them."], "vibrations": "calculated", "notes_on_the_results": {"doubts": ["The layer is crowded, in that its weakest molecule gains 0.4 eV less than a lone one in r²SCAN+rVV10. Any one molecule's loss can relieve that, so a fast loss may only thin the layer."]}}}}, "precursor_on_a_full_layer": {"oxidised Mo": {"note": "These take the layer as given, though r²SCAN+rVV10 doesn't show it to stay at 400 or 550 °C.", "cell": "1.46 nm², with 185 atoms in the slab and its layer, 1×1 k-points and a cutoff of 540 eV", "doubts": ["Some of these results are doubtful; see the notes after them."], "not_searched": ["The layer leaves no site for exchange of its Cl with the face's O–H."], "whole_molecule": {"held_by": "bonding of its Mo to an inhibitor's O", "shortest_distances_Å": {"its Mo to an inhibitor's O": 2.15}, "height_of_its_Mo_above_the_undisturbed_layer's_highest_heavy_atom_Å": -1.1, "bader_charge_of_the_bound_molecule_e": -0.14, "binding_energy_eV": {"r²SCAN+rVV10": -1.18, "rev-vdW-DF2": -0.99, "optB88-vdW": -1.28, "HSE06-D3(BJ)": -1.02, "spread": "0.29 eV (25%)"}, "vibrations": "estimated", "desorption": {"log10_prefactor_per_second_at_400_C": 17.4, "log10_rate_constant_per_second": {"r²SCAN+rVV10": [7.4, 9.6, 11.0], "rev-vdW-DF2": [9.2, 11.1, 12.2], "optB88-vdW": [6.4, 8.9, 10.4], "HSE06-D3(BJ)": [9.0, 10.9, 12.0], "spread": [2.8, 2.2]}}}, "notes_on_the_results": {"doubts": ["A proton of the surface has already moved in the bound state, from which no path was searched, so a barrier from it is an upper limit, and a rate that waits on it a lower one.", "Other bonds changed too, or an inhibitor was pushed up, and the energies include that.", "D3's coefficients for Mo switch near these structures, by a step of about 0.18 eV for each such atom, so HSE06-D3(BJ)'s values are less sure."]}}, "SiO₂": {"cell": "1.45 nm², with 181 atoms in the slab and its layer, 1×1 k-points and a cutoff of 540 eV", "doubts": ["Some of these results are doubtful; see the notes after them."], "not_searched": ["The clean face's reaction MoCl₅ → MoCl₄* + Cl* wasn't searched here."], "whole_molecule": {"held_by": "no bond or hydrogen bond, going by distances", "shortest_distances_Å": {"its Mo to an inhibitor's O": 3.42}, "bader_charge_of_the_bound_molecule_e": 0.01, "binding_energy_eV": {"r²SCAN+rVV10": -0.8, "rev-vdW-DF2": -0.63, "optB88-vdW": -0.97, "HSE06-D3(BJ)": -0.9, "spread": "0.34 eV (42%)"}, "vibrations": "estimated", "desorption": {"log10_prefactor_per_second_at_400_C": 16.5, "log10_rate_constant_per_second": {"r²SCAN+rVV10": [11.3, 12.5, 13.2], "rev-vdW-DF2": [12.9, "at once", "at once"], "optB88-vdW": [9.7, 11.2, 12.2], "HSE06-D3(BJ)": [10.3, 11.7, 12.6], "spread": [3.2, null, null]}}}, "fastest_reaction_by_r²SCAN+rVV10_at_400_C": {"equation": "[C₄H₉O₃P]H* + MoCl₅ → [C₄H₉O₃P]MoCl₄* + HCl, where the inhibitor's group is in square brackets", "doubts": ["Some of these results are doubtful; see the notes after them."], "sort": "an attack at the inhibitor's own O–H", "lengths_at_its_top_Å": {"O–H, parting": 1.31, "H–Cl, forming": 1.49, "Mo–O, forming": 2.1}, "reaction_energy_with_the_by_product_in_the_gas_eV": {"r²SCAN+rVV10": 0.03, "rev-vdW-DF2": 0.1, "optB88-vdW": -0.19, "HSE06-D3(BJ)": -0.1, "spread": "0.29 eV"}, "desorption_barrier_of_the_by_product_eV": {"r²SCAN+rVV10": 0.67, "rev-vdW-DF2": 0.6, "optB88-vdW": 0.7, "HSE06-D3(BJ)": 0.67, "spread": "0.10 eV (15%)"}, "vibrations": "calculated and estimated", "log10_prefactor_per_second_at_400_C": 12.2, "notes_on_the_results": {"doubts": ["Its saddle wasn't followed down to the reactants and the products.", "Its product's acid group has another O that could also bond to the Mo. That chelate wasn't searched for, and may be lower."]}}, "notes_on_the_results": {"doubts": ["D3's coefficients for Mo switch near these structures, by a step of about 0.10 eV for each such atom, so HSE06-D3(BJ)'s values are less sure."]}}}, "precursor_on_a_layer_with_one_molecule_missing": {"oxidised Mo": {"note": "These take the layer as given, though r²SCAN+rVV10 doesn't show it to stay at 400 or 550 °C.", "cell": "1.46 nm², with 169 atoms in the slab and its layer, 1×1 k-points and a cutoff of 540 eV", "doubts": ["Some of these results are doubtful; see the notes after them."], "whole_molecule": {"held_by": "bonding of its Mo to an inhibitor's O", "shortest_distances_Å": {"its Mo to an inhibitor's O": 2.17}, "height_of_its_Mo_above_the_undisturbed_layer's_highest_heavy_atom_Å": 0.0, "bader_charge_of_the_bound_molecule_e": -0.06, "binding_energy_eV": {"r²SCAN+rVV10": -1.06, "rev-vdW-DF2": -0.94, "optB88-vdW": -1.21, "HSE06-D3(BJ)": -1.18, "spread": "0.27 eV (25%)"}, "vibrations": "estimated", "desorption": {"log10_prefactor_per_second_at_400_C": 17.4, "log10_rate_constant_per_second": {"r²SCAN+rVV10": [8.5, 10.5, 11.8], "rev-vdW-DF2": [9.7, 11.4, 12.5], "optB88-vdW": [7.1, 9.4, 10.8], "HSE06-D3(BJ)": [7.4, 9.7, 11.0], "spread": [2.6, 2.0]}}}, "fastest_reaction_by_r²SCAN+rVV10_at_400_C": {"equation": "[C₄H₉O₃P]H* + MoCl₅ → [C₄H₉O₃P]MoCl₄* + HCl, where the inhibitor's group is in square brackets", "doubts": ["Some of these results are doubtful; see the notes after them."], "sort": "an attack at the inhibitor's own O–H, with the precursor bonding to that group's free O", "reaction_energy_with_the_by_product_in_the_gas_eV": {"r²SCAN+rVV10": 0.39, "rev-vdW-DF2": 0.36, "optB88-vdW": 0.16, "HSE06-D3(BJ)": 0.19, "spread": "0.23 eV (59%)"}, "vibrations": "estimated", "notes_on_the_results": {"doubts": ["Its energy rises all the way to its products, with no transition state.", "Its product's acid group has another O that could also bond to the Mo. That chelate wasn't searched for, and may be lower.", "In the learned potential its products didn't keep the equation's bonds while they lay together on the surface, so only their energy apart is given.", "The search met a form of the layer that lies 0.31 eV below the one that it was given, and its energies count from that.", "Other bonds changed too, or an inhibitor was pushed up, and the energies include that."]}}, "notes_on_the_results": {"doubts": ["A proton of the surface has already moved in the bound state, from which no path was searched, so a barrier from it is an upper limit, and a rate that waits on it a lower one.", "The search met a form of the layer that lies 0.31 eV below the one that it was given, and its energies count from that.", "Other bonds changed too, or an inhibitor was pushed up, and the energies include that.", "D3's coefficients for Mo switch near these structures, by a step of about 0.18 eV for each such atom, so HSE06-D3(BJ)'s values are less sure."]}}, "SiO₂": {"cell": "1.45 nm², with 165 atoms in the slab and its layer, 1×1 k-points and a cutoff of 540 eV", "not_searched": ["The clean face's reaction MoCl₅ → MoCl₄* + Cl* wasn't searched here."], "whole_molecule": {"held_by": "bonding of its Mo to an inhibitor's O and hydrogen bonding of its Cl to the face's H", "shortest_distances_Å": {"its Cl to the face's H": 2.18, "its Mo to an inhibitor's O": 2.05}, "height_of_its_Mo_above_the_undisturbed_layer's_highest_heavy_atom_Å": -3.0, "bader_charge_of_the_bound_molecule_e": -0.15, "binding_energy_eV": {"r²SCAN+rVV10": -1.66, "rev-vdW-DF2": -1.53, "optB88-vdW": -1.87, "HSE06-D3(BJ)": -1.83, "spread": "0.34 eV (20%)"}, "vibrations": "estimated", "desorption": {"log10_prefactor_per_second_at_400_C": 17.6, "log10_rate_constant_per_second": {"r²SCAN+rVV10": [2.2, 5.6, 7.8], "rev-vdW-DF2": [3.4, 6.6, 8.6], "optB88-vdW": [0.1, 4.0, 6.5], "HSE06-D3(BJ)": [0.5, 4.3, 6.7], "spread": [3.3, 2.6, 2.1]}}}, "fastest_reaction_by_r²SCAN+rVV10_at_400_C": {"equation": "[C₄H₉O₃P]H* + MoCl₅ → [C₄H₉O₃P]MoCl₄* + HCl, where the inhibitor's group is in square brackets", "doubts": ["Some of these results are doubtful; see the notes after them."], "sort": "an attack at the inhibitor's own O–H, with the precursor bonding to that group's free O", "reaction_energy_with_the_by_product_in_the_gas_eV": {"r²SCAN+rVV10": 0.0, "rev-vdW-DF2": 0.0, "optB88-vdW": -0.33, "HSE06-D3(BJ)": -0.2, "spread": "0.33 eV"}, "vibrations": "estimated", "notes_on_the_results": {"doubts": ["Its energy rises all the way to its products, with no transition state.", "Its product's acid group has another O that could also bond to the Mo. That chelate wasn't searched for, and may be lower.", "In the learned potential its products didn't keep the equation's bonds while they lay together on the surface, so only their energy apart is given."]}}}}, "comparison": {"about": "These are calculated steps on ideal slabs, and no forecast of whether or where a film grows, even where the methods agree. A rule that we built on such steps called 22 of 50 published cases of selective deposition rightly (44%), where always saying “no selectivity” gets 25. What follows comes from the same states as the rates above. The precursor's uptake is how often an empty site gains it for at least a second. Where the bound molecule stays that long, every collision is assumed to count, less any that a calculated saddle before that state turns back. Otherwise it's the collisions times the chance of its likeliest reaction that leaves its central atom there. It has a range where a product can fall back or carry that atom off, or where the whole molecule, if it ignored its neighbours, would fill most sites but leaves within a second, as the further step that uses that state up takes a second or no time. Where r²SCAN+rVV10 has a by-product leave within that second, its calculated exit is the further step, and gives no range. By our own criterion the inhibitor stays where a lone molecule takes the layer's form within 100 s at 100 Pa, and then can't return to the gas within a second. A form that loses an H to a metal, or an acidic one to a bare metallic nitride's N or a metal's adsorbed O (whose hop to the metal is assumed), stays instead unless it's over 0.2 eV uphill in free energy, with that H adsorbed or gone as H₂ at 0.1 Pa, and always where we lack the H's energy. The layer is then taken to be complete, unless heat removes one of its molecules, or takes one over the top of a scission on a metal (other than a β hydrogen's), within a second, which may only thin it, and the precursor then has no rate. Nor has it where a form that wouldn't last crosses such a top, or loses one of two fragments other than H, sooner than it returns to the gas. Otherwise, where no form stays the surface is taken to be clean, though a few molecules may still break there, and where only another form does, whose layer wasn't calculated, the precursor has no rate. A layer is full by our own cut-off on what a further molecule gains, and a missing molecule's site is as it was before the inhibitor came. Further bonds, cross-links and reactions of a molecule's leftover ligands are left out, and only a few sorts of loss were searched. A form that has given off a by-product is assumed not to return, though on a hydroxylated oxide it might, by taking a neighbouring OH's proton.", "the_inhibitor's_fate": {"oxidised Mo": {"r²SCAN+rVV10": ["stays", "thins or decomposes", "thins or decomposes"], "rev-vdW-DF2": ["stays", "thins or decomposes", "thins or decomposes"], "optB88-vdW": ["stays", "thins or decomposes", "thins or decomposes"], "HSE06-D3(BJ)": ["thins or decomposes", "thins or decomposes", "thins or decomposes"], "ωB97M-V": ["stays", "thins or decomposes", "thins or decomposes"]}, "SiO₂": {"r²SCAN+rVV10": ["stays", "stays", "stays"], "rev-vdW-DF2": ["stays", "stays", "stays"], "optB88-vdW": ["stays", "stays", "stays"], "HSE06-D3(BJ)": ["stays", "stays", "stays"], "ωB97M-V": ["stays", "stays", "stays"]}}, "log10_of_the_precursor's_uptake_on_oxidised Mo_over_that_on_SiO₂": {"without the inhibitor": {"r²SCAN+rVV10": ["-1.7 to 1.0", "-1.3 to 1.5", "-1.0 to 1.5"], "rev-vdW-DF2": ["-1.5 to 1.9", "-1.1 to 2.2", "-0.9 to 2.0"], "optB88-vdW": ["-1.3 to 0.0", "-1.6 to 0.4", "-1.4 to 0.7"], "HSE06-D3(BJ)": ["-4.1 to -1.7", "-3.3 to -1.5", "-2.7 to -1.2"], "spread": [3.6, 3.7, 3.2]}}, "at_400_C": {"the inhibitor": "By r²SCAN+rVV10, on oxidised Mo the inhibitor thins or decomposes, and on SiO₂ it stays. On oxidised Mo heat removes a better-held molecule of the layer in very roughly 10^-2 s (BuPO₃H₂* → BuPO₃H₂, +2.5 eV), which may only thin it, as it's crowded. What that leaves can differ from the calculated gap.", "without the inhibitor": "By r²SCAN+rVV10, on oxidised Mo the precursor is taken up by reacting (O–H* + MoCl₅ → O–MoCl₄* + HCl, with that O pulled off the face), at very roughly 10^1 s⁻¹, or at very roughly 10^4 s⁻¹ if the product of another path (MoCl₅ → MoCl₄* + Cl*), which can fall back, is used up at once. On oxidised Mo the top is no saddle, so the rate is rough. On SiO₂ the precursor is taken up by reacting (O–H* + MoCl₅ → O–MoCl₄* + HCl), at about 10^2 s⁻¹. On SiO₂ that reaction may have an easier way than the one that is given, so the rate may be too low. Its calculated uptake is left undecided between the two by r²SCAN+rVV10, rev-vdW-DF2 and optB88-vdW, but at least tenfold faster on SiO₂ by HSE06-D3(BJ). It's over 1 s⁻¹ on both by r²SCAN+rVV10, rev-vdW-DF2 and optB88-vdW."}}, "run_times": {"about": "Measured hours of all the calculations that this pair draws on, most of which other records share. A card is a GPU.", "programs": ["dft", "dft", "PET-MAD-S 1.6.0", "dft-python", "simple-dftd3 1.7"], "r²SCAN+rVV10": {"core_hours": 1846.03}, "rev-vdW-DF2": {"core_hours": 56.02}, "optB88-vdW": {"core_hours": 66.62}, "HSE06-D3(BJ)": {"core_hours": 171.69, "card_hours": 0.32}, "ωB97M-V": {"core_hours": 353.2, "card_hours": 0.28}, "searches, and other runs": {"core_hours": 983.39, "card_hours": 0.37}}}